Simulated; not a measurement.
{"property": "capture of carriers at a defect's level", "host": "wurtzite AlN", "formula": "AlN", "space_group": "P6_3mc", "defect": "Ag on a site of Al", "symbol": "Ag_Al", "level": "(-1/-2)", "series": ["Capture at the levels of Ag_Al in wurtzite AlN", "Capture at the (-1/-2) level of Ag_Al in wurtzite AlN, alone and with a neighbouring defect", "Capture at the (-1/-2) level of defects on a site of Al in wurtzite AlN", "Capture at the (-1/-2) level of Ag on a cation's site, in several hosts"], "method": "Every value is calculated by DFT, and not measured, in our plane-wave PAW DFT code. Each is under its method's name: the screened hybrid HSE06; DD-r²SCAN, which is r²SCAN with a share of 1/ε∞ = 0.236 of unscreened exact exchange; the middle-range hybrid HISS; or plain r²SCAN, whose gap is too narrow. The cell has 160 sites, on r²SCAN's lattice, with one mean-value k-point and smooth cutoffs centred on 480 eV (HSE06 and HISS) and 510 eV (DD-r²SCAN and r²SCAN). Each charge's start came from a search of many sites, shapes and spins in r²SCAN and HSE06. HSE06 relaxed those starts. To find two states that a downhill path joins, one charge's structure is then given the other charge and relaxed. Each method relaxed both states at those spins, and followed each along the line through the minima, with closed shells kept unpolarised. Lower electronic states were searched for at both minima's structures, and not at the other points. The points take a looser SCF tolerance than the default, which moved a test's energy by under 0.2 meV. Where the carrier leaves its orbital on the defect, the difference of the two curves is extended as a straight line. Levels have Kumagai and Oba's correction (Phys. Rev. B 89, 195205), and count from that method's own band edges. The ions beyond the cell are added, as a second vibration that a point charge displaces, to the relaxation energies, Huang–Rhys factors, light, barriers and cross-sections. Cross-sections follow Alkauskas, Yan and Van de Walle (Phys. Rev. B 90, 075202), on each method's anharmonic curves. All take HSE06's electron–phonon coupling with the bands within 26 meV of the edge, uncorrected for the cell's charge, and a point charge's Sommerfeld factor at HSE06's harmonic mean mass. That analysis is by our own code. There is no spin–orbit coupling, dispersion term, vibrational entropy or narrowing of the gap by vibrations.", "lab_check": {"result": "This kind missed most of the marks that were set before it was compared with measurements. Only its levels passed. The figures are HSE06's, mostly for Si, Ge and GaN, and no gate oxide or silicon nitride was checked.", "levels": "Passed in HSE06 and DD-r²SCAN, and missed in the other two. 55 of 57 were found, and missed by 0.13 eV on average (10% of the gap), and by up to 0.67. DD-r²SCAN's missed by 0.13, HISS's by 0.18 and r²SCAN's by 0.28. Differences within a host missed by 0.14 eV, which is 90% of their mean size, though those over 0.2 eV had the right sign in 93% of pairs. The only three in oxides (Ga₂O₃ and ZnO) were all about 0.4 eV too shallow (34 to 71% of their depth). HSE06's gaps of GaN and AlN are 8% too narrow, and the other hybrids' 5 to 16% too wide. Oxides' gaps may be further off.", "relaxation_energies": "Missed. 20 were too large by 0.17 eV on average (53% of the measured mean), as an offset and not a factor, and the other hybrids' were larger still. In GaN about 0.07 eV of that comes from how the measured ones are defined. Changes within a host were good to 28%, and those over 0.1 eV had the right sign in 96% of pairs. Ten phonon energies were 37% too low, largely as they leave out the ions beyond the cell.", "light": "Missed. All 16 energies were too low, by 0.45 eV on average (17%; DD-r²SCAN's missed by 12% and HISS's by 11%) and by up to 1.3 in ZnO, though changes over 0.2 eV within a host all had the right sign. Ten widths in GaN were within 11% on average, but their order was unreliable.", "cross_sections": "Missed badly. 30 of 44 got a value. The 16 that release under three times their relaxation energy were off by a median factor of 10, and by up to 10⁵. The other 14 were off by a median factor of about 6,000, and by up to 10¹⁰ or more, nearly all too low, as were all 7 at attractive centres.", "barriers": "Missed. The cross-sections' own had a value for only 11, which missed by 0.02 eV on average, or as much as their size. Of the 16 classical barriers on the curves, 8 were under 0.1 eV, and the rest were 0.12 to 2.3 eV. So a high barrier or a small cross-section here doesn't show that the real capture is slow."}, "known_error": "A random sample, of 69 levels of 25 defects, was repeated in HSE06 in a cell about twice as large, at one k-point. In gaps over 2 eV the levels moved by 0.3% of the gap on average, the relaxation energies by 1.5% of their mean and the barriers by 5% of theirs. In narrower gaps those were 1.3%, 7% and 27%, the last mostly in a few cases. Cross-sections typically moved under twofold, but at worst by over 10⁵ (in Ge). By the later, fuller set of those repeats, about one in nine distances between the minima, and one in seven Huang–Rhys factors, moved by 10% or more. Searching 26 crossings in all coordinates changed their barriers by about 20% of their mean, and lowered 5 by over 0.1 eV. In a small cell, VASP's HSE06 repeated 172 sums of the two relaxation energies to 0.3% of their mean in the wider gaps, and to 0.5% in the narrower. In one more it ended in another electronic state, and was 55% higher. A barrier that rests on an extended curve is rough. Searching 47 defects again, with three times the random moves, found a state that was over 0.1 eV lower at 5 of their 154 stable charges (3%), all in oxides.", "definitions": "Q is the mass-weighted distance along the straight line from the higher charge's minimum (x = 0) to the lower's (x = 1). A charge's relaxation energy is its energy at the other's structure above its own minimum. Its phonon energy is from the cell's curvature along Q about that minimum, and its Huang–Rhys factor counts the phonons in its relaxation. A barrier on the curves is the least classical energy at which the two states meet, with the carrier at its band's edge. Tunnelling or a crossing off the line can make a real activation energy far lower, and a repulsive centre's field adds to it. Marcus's is (released − λ)²/4λ, for the mean relaxation energy λ, where the two are within twofold. A capture is inverted if it releases more than the final charge's relaxation energy. Light's energies are vertical ones, between the level and that band's edge. They're given where they lie in the gap and both charges keep the carrier on the defect, and don't show that it glows. A width is at half height, for a Gaussian. It takes one vibration along the line for all those in the cell, and so is narrower than they would give wherever soft and stiff ones both take part. A cross-section is for direct capture by many phonons alone, into one final structure, and is the coefficient over √(3kT/m), with the density-of-states mass. It leaves out capture through excited or hydrogen-like states, other vibrations, Auger capture and light, so a real one can be far larger. The carrier is taken to be in its band, though many oxides trap holes by themselves. A host's atom between the sites, with an empty site beside it, has sometimes just swung aside by about 1 Å, with its bonds whole. A small v is a vacancy.", "notes_with_values_in_HSE06_unless_they_name_another_method": ["Some of these results are doubtful; see the notes after them."], "band_gap_eV": {"HSE06": 5.59, "DD-r²SCAN": 6.65, "HISS": 6.62, "r²SCAN": 4.91}, "level_above_valence_band_eV": {"HSE06": 2.44, "DD-r²SCAN": 2.92, "HISS": 2.81, "r²SCAN": 2.07}, "distance_between_the_minima_u½Å": {"HSE06": 1.93, "DD-r²SCAN": 1.84, "HISS": 1.76, "r²SCAN": 1.97}, "longest_move_of_an_atom_Å": {"HSE06": 0.23, "DD-r²SCAN": 0.22, "HISS": 0.22, "r²SCAN": 0.22}, "part_of_each_relaxation_energy_from_ions_beyond_the_cell_eV": 0.2, "states": [{"charge": -1, "net_spin_μB": 1, "structure_in_HSE06": "One Ag lies on a 4-fold site of Al, with 4 N at 2.14 to 2.18 Å.", "relaxation_energy_eV": {"HSE06": 0.62, "DD-r²SCAN": 0.66, "HISS": 0.75, "r²SCAN": 0.57}, "phonon_energy_meV": {"HSE06": 35, "DD-r²SCAN": 37, "HISS": 40, "r²SCAN": 32}, "Huang_Rhys_factor": {"HSE06": 14.0, "DD-r²SCAN": 14.0, "HISS": 16.0, "r²SCAN": 13.0}}, {"charge": -2, "net_spin_μB": 0, "structure_in_HSE06": "One Ag lies on a 4-fold site of Al, with 4 N at 2.24 Å.", "relaxation_energy_eV": {"HSE06": 0.67, "DD-r²SCAN": 0.7, "HISS": 0.73, "r²SCAN": 0.63}, "phonon_energy_meV": {"HSE06": 32, "DD-r²SCAN": 34, "HISS": 37, "r²SCAN": 30}, "Huang_Rhys_factor": {"HSE06": 17.0, "DD-r²SCAN": 16.0, "HISS": 16.0, "r²SCAN": 16.0}}], "electron_capture": {"reaction": "Ag_Al(-1) + e⁻ → Ag_Al(-2)", "centre": "repulsive", "energy_released_eV": {"HSE06": 3.15, "DD-r²SCAN": 3.73, "HISS": 3.81, "r²SCAN": 2.84}, "barrier_on_the_curves_eV": {"HSE06": "over 2.5", "DD-r²SCAN": "over 2.5", "HISS": "over 2.5"}, "Marcus's_barrier_eV": {"HSE06": 2.44, "DD-r²SCAN": "over 2.5", "HISS": "over 2.5", "r²SCAN": 2.11}, "emitted_light_eV": {"HSE06": 2.48, "DD-r²SCAN": 3.03, "HISS": 3.08, "r²SCAN": 2.21}, "its_width_at_0_K_eV": {"HSE06": 0.46, "DD-r²SCAN": 0.47, "HISS": 0.49, "r²SCAN": 0.44}, "absorbed_light_that_frees_the_carrier_eV": {"HSE06": 3.77, "DD-r²SCAN": 4.38, "HISS": 4.56, "r²SCAN": 3.41}, "doubts_on_the_cross_section": "In HSE06 the capture releases over three times its relaxation energy, where one vibration gives far too little, and other routes usually take over.", "direct_multiphonon_cross_section_at_300_K_cm²": {"HSE06": "under 1e-24", "DD-r²SCAN": "under 1e-24", "HISS": "under 1e-24", "r²SCAN": "under 1e-24"}, "in_HSE06": {"coupling_eV_per_u½Å": 0.0079, "coupling_taken_at": "Ag_Al(-1)", "Sommerfeld_factor_at_300_K": 0.0077}}, "hole_capture": {"reaction": "Ag_Al(-2) + h⁺ → Ag_Al(-1)", "centre": "attractive", "energy_released_eV": {"HSE06": 2.44, "DD-r²SCAN": 2.92, "HISS": 2.81, "r²SCAN": 2.07}, "barrier_rests_on_an_extended_curve_in": "HSE06, DD-r²SCAN, HISS and r²SCAN", "Marcus's_barrier_eV": {"HSE06": 1.25, "DD-r²SCAN": 1.86, "HISS": 1.44, "r²SCAN": 0.9}, "emitted_light_eV": {"HSE06": 1.83, "DD-r²SCAN": 2.27, "HISS": 2.05, "r²SCAN": 1.5}, "its_width_at_0_K_eV": {"HISS": 0.49}, "absorbed_light_that_frees_the_carrier_eV": {"HSE06": 3.12, "DD-r²SCAN": 3.62, "HISS": 3.53, "r²SCAN": 2.69}, "doubts_on_the_cross_section": "In HSE06 the capture releases over three times its relaxation energy, where one vibration gives far too little, and other routes usually take over. An attractive centre often captures much faster through its hydrogen-like states.", "direct_multiphonon_cross_section_at_300_K_cm²": {"HSE06": 2.2e-20, "DD-r²SCAN": 1.5e-23, "HISS": 2.7e-22, "r²SCAN": 2.5e-18}, "its_range_among_the_hybrids_in_decades": 3.2, "in_HSE06": {"coupling_eV_per_u½Å": 0.048, "coupling_taken_at": "Ag_Al(-1)", "Sommerfeld_factor_at_300_K": 32.0, "coefficient_at_300_K_cm³_per_s": 2e-13, "cross_section_cm²": {"150 K": 6.2e-21, "450 K": 1.2e-19}, "its_activation_energy_near_300_K_eV": 0.09}}, "agreement_between_methods": {"the_level_lies": {"in the gap's lower half": "HSE06, DD-r²SCAN, HISS and r²SCAN"}, "the_lower_barrier_on_the_curves_is": {"the hole's": "HSE06, DD-r²SCAN, HISS and r²SCAN"}, "the_electron's_capture_is": {"inverted": "HSE06, DD-r²SCAN, HISS and r²SCAN"}, "the_hole's_capture_is": {"inverted": "HSE06, DD-r²SCAN, HISS and r²SCAN"}, "range_of_λ_among_the_hybrids_as_percent_of_its_mean": 14}, "atoms_in_HSE06": {"orbital_that_takes_the_carrier": "By Löwdin's projections at x = 0.5 and one k-point, which can make like atoms differ, it has 34% on N1 (mostly p), 28% on Ag1 (mostly d), 7% on N3 (mostly p), 6% on N2 (mostly p) and 6% on N4 (mostly p), and 2% on the half of the atoms that is furthest from the defect.", "columns": "atom | place at x = 0, in Å from the defect's middle | move to x = 1, in Å | moments at x = 0 and 1, in μB | Bader charges likewise", "nearest_atoms": ["Ag1 | 0.00 0.00 0.00 | 0.00 0.00 0.13 | 0.33 0.00 | 0.56 0.33", "N1 | 0.00 -0.01 2.14 | 0.00 0.00 0.23 | 0.32 0.00 | -2.03 -2.34", "N2 | 0.00 2.08 -0.65 | 0.00 0.00 -0.04 | 0.06 0.00 | -2.27 -2.32", "N3 | 1.79 -1.05 -0.65 | 0.00 0.00 -0.04 | 0.06 0.00 | -2.27 -2.33", "N4 | -1.80 -1.05 -0.66 | 0.00 0.00 -0.03 | 0.05 0.00 | -2.27 -2.33", "Al1 | -1.58 -0.92 2.51 | 0.01 0.01 0.03 | 0.01 0.00 | 2.48 2.48", "Al2 | 0.00 -0.01 4.97 | 0.00 0.00 -0.11 | 0.01 0.00 | 2.48 2.49", "N5 | 0.00 -0.01 6.88 | 0.00 0.00 -0.04 | 0.00 0.00 | -2.48 -2.48"]}, "curves_in_HSE06": {"columns": "x | Q in u½Å | the cell's energy in eV above its own minimum, of Ag_Al(-1) | of Ag_Al(-2). Brackets mark a point that the curve leaves out, as one charge's electrons are changing their state there or before it, and a dash one that wasn't obtained.", "points": ["-2.12 | -4.08 | 2.605 | 5.053", "-1.57 | -3.03 | 1.406 | 3.367", "-1.04 | -2.01 | 0.609 | 2.082", "-0.52 | -1.00 | 0.147 | 1.122", "0.00 | 0.00 | 0.000 | 0.474", "0.25 | 0.48 | 0.033 | 0.263", "0.50 | 0.96 | 0.129 | 0.116", "0.75 | 1.44 | 0.284 | 0.029", "1.00 | 1.93 | (0.415) | 0.000", "1.55 | 2.99 | (0.834) | 0.136", "2.16 | 4.16 | (1.594) | 0.610", "2.74 | 5.27 | (2.682) | 1.454", "3.24 | 6.24 | (4.121) | 2.708"]}, "host_crystal": {"primitive_cell_Å": ["3.1071 0.0000 0.0000", "-1.5536 2.6908 0.0000", "0.0000 0.0000 4.9789"], "supercell_matrix": [[-4, 0, 0], [1, -2, 2], [2, 5, 0]], "nearest_image_Å": 12.4, "means_over_directions_in_r²SCAN": {"optical_permittivity": 4.24, "static_permittivity": 8.23, "mean_longitudinal_optical_phonon_meV": 113}, "masses_of_one_band_and_valley_in_HSE06": {"electron": {"density_of_states": 0.3, "harmonic_mean": 0.3}, "hole": {"density_of_states": 1.6, "harmonic_mean": 0.64}}}, "notes_on_the_results": {"notes_with_values_in_HSE06_unless_they_name_another_method": ["In HSE06, DD-r²SCAN and r²SCAN the carrier changes its orbital on the defect between the minima. The curves keep to one orbital, so barriers beyond that change are less sure."]}, "run_times": ["HSE06 relaxation and search for lower electronic states in our DFT code, 2 runs (160 atoms): 101 to 182 s each on 32 vCPUs (AMD EPYC).", "HSE06 relaxation and search for lower electronic states in our DFT code (160 atoms): 45 s on one H100.", "HSE06 in our DFT code: both charges' relaxations, the points of both curves, and the searches for lower electronic states (160 atoms): 148 s on one H100.", "HSE06 relaxation of the perfect supercell, and band edges in the primitive cell, in our DFT code (160 atoms): 16 s on one H200.", "HSE06 electron–phonon couplings with the band edges in our DFT code (160 atoms): 89 s on one H100.", "DD-r²SCAN in our DFT code: both charges' relaxations, the points of both curves, and the searches for lower electronic states (160 atoms): 171 s on one H100.", "DD-r²SCAN relaxation of the perfect supercell, and band edges in the primitive cell, in our DFT code (160 atoms): 17 s on one H200.", "HISS in our DFT code: both charges' relaxations, the points of both curves, and the searches for lower electronic states (160 atoms): 168 s on one H100.", "HISS relaxation of the perfect supercell, and band edges in the primitive cell, in our DFT code (160 atoms): 34 s on one H200.", "r²SCAN in our DFT code: both charges' relaxations, the points of both curves, and the searches for lower electronic states (160 atoms): 623 s on 32 vCPUs (Intel Xeon).", "r²SCAN relaxation of the perfect supercell, and band edges in the primitive cell, in our DFT code (160 atoms): 12 s on one H200."]}